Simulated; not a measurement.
{"formula": "Bi4Te3Se3", "space_group": "R3m", "property": "effective masses", "method": {"name": "r²SCAN+rVV10 without spin–orbit coupling or phonons, as the bare bands' conductivity masses, averaged over each edge's carriers at 300 K", "program": "The DFT code and BoltzTraP2 26.3.1", "known_error": "In our tests on two lead chalcogenides, of whose gaps spin–orbit coupling takes much, masses without it were about four times the measured ones or more."}, "notes": ["A carrier's mass is the harmonic mean over directions.", "The distance to the next band is the least at one k-point, among the states within 0.1 eV of the edge.", "Coordinates of k are in the reciprocal axes of the conventional cell.", "The remaining notes are on the crystal's structure and ground state.", "The ground state's two gaps alone don't show whether spin–orbit coupling has inverted the bands.", "Without spin–orbit coupling, the gap in r²SCAN+rVV10 of a compound of Pb, Bi or Po can be far wider than the real one, as it is in PbTe and Bi₂Te₃.", "With spin–orbit coupling a gap in r²SCAN+rVV10 is usually too narrow, unless the bands are inverted, so it needn't be nearer the real one than the gap without."], "caution": "Some of these results are doubtful; see the notes after them.", "structure": {"cell": {"a": 4.264, "c": 60.932}, "sites": [["Bi", "3a", 0, 0, 0], ["Bi", "3a", 0, 0, 0.1012], ["Bi", "3a", 0, 0, 0.4961], ["Bi", "3a", 0, 0, 0.6054], ["Te", "3a", 0, 0, 0.1919], ["Te", "3a", 0, 0, 0.6957], ["Te", "3a", 0, 0, 0.9095], ["Se", "3a", 0, 0, 0.3024], ["Se", "3a", 0, 0, 0.4101], ["Se", "3a", 0, 0, 0.7985]], "relaxed_in": "r²SCAN+rVV10", "starting_structure": "a calculated one from the Materials Project"}, "values": {"electron_mass_mₑ": 0.21, "electron_masses_by_direction_mₑ": {"in the ab plane": 0.16, "along c": 0.57}, "electron_density_of_states_mass_mₑ": 0.2, "effective_density_of_conduction_states_at_300_K_per_cm3": 2.3e+18, "conduction_bottom_at": "Γ", "distance_to_the_next_conduction_band_eV": 0.5, "hole_mass_mₑ": 0.38, "hole_masses_by_direction_mₑ": {"in the ab plane": 0.34, "along c": 0.48}, "hole_density_of_states_mass_mₑ": 0.34, "effective_density_of_valence_states_at_300_K_per_cm3": 5e+18, "valence_top_at": "Γ", "distance_to_the_next_valence_band_eV": 0.22}, "ground_state": {"method": "r²SCAN+rVV10", "program": "dft", "energy_above_hull_meV_per_atom": 1, "magnetic_order": "none"}, "notes_on_the_results": {"notes": ["Spin–orbit coupling, which is left out, takes much of HSE06's gap, so the real masses may be far from these, and even several times lighter.", "Spin–orbit coupling may invert these bands, which would make these masses false.", "With spin–orbit coupling the conduction bottom is at a point near k = (0.02, 0, 0.26), so the electrons' masses may differ from these.", "With spin–orbit coupling the valence top is at a point near k = (0.05, 0, 1.08), so the holes' masses may differ from these."]}, "run_times": {"this_property": ["r²SCAN+rVV10 single point with band energies (10 atoms, 100 k-points, bands at 24 k-points): 20 s on 4 vCPUs (AMD EPYC).", "r²SCAN+rVV10 single point with band energies, 5 runs (10 atoms, 100 k-points): from 14 s (bands at 82 k-points) to 32 s (bands at 320 k-points) on 16 vCPUs (AMD EPYC), summing to 1.9 min.", "BoltzTraP2, band interpolation and Boltzmann transport (10 atoms, 3 bands, 338 irreducible k-points): 13 s on 4 vCPUs (AMD EPYC).", "Together these used 33 vCPU-minutes."]}}